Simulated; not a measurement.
{"reaction": "SnCl3(SMe) → SnCl3 + SMe", "what": "Loss of SMe from trichloro(methanethiolato)tin as a radical, in the gas", "ligands": {"SMe": "methanethiolato"}, "about": "Each species is calculated as one uncharged molecule in vacuum, in its lowest form found, whatever its form in a real solid, liquid or vapour. Molecules are chosen to fill series, and some have never been made.", "series": ["Loss of SMe from MCl3(SMe) as a radical, in the gas", "Loss of X from SnCl3X as a radical, in the gas", "Loss of SMe from Sn(SMe)Z3 as a radical, in the gas"], "method": {"program": "The DFT code, in Gaussian basis sets, with all electrons and scalar relativity (X2C).", "structures": "Shapes, conformers and spins were searched with the learned potential OrbMol-v2. The lowest few of each spin were then relaxed in PBE0-D3(BJ), which also gave the harmonic vibrations. That used x2c-TZVPPall on C and H, and the energies' basis on other atoms.", "energies": "Single points on those structures, each with a search for lower electronic states, in x2c-TZVPPall (quadruple zeta from K on) with added diffuse functions, and with no counterpoise correction. Open shells are unrestricted, and so is a singlet where that lowers it. Each species has the spin that is lowest in ωB97M-V, which is the main method. ωB97M(2) is a double hybrid.", "CCSD(T)": "On restricted Hartree–Fock orbitals, in x2c-TZVPPall, plus MP2's change on going to x2c-QZVPPall with added diffuse functions. Hf to Hg instead have cc-pwCVTZ-PP and cc-pwCVQZ-PP, with core potentials. The valence is correlated, with any shells just under it, and the rest is frozen. It isn't extrapolated to a complete basis.", "thermal_terms": "An ideal gas at 1 bar, of rigid rotors with PBE0-D3(BJ)'s unscaled harmonic vibrations. The entropy of modes under about 100 cm⁻¹ is damped by Grimme's formula. Only one conformer counts, so entropies and free energies of floppy molecules are rough. All the methods share these terms, and the spin–orbit shift.", "charges_and_bond_orders": "Intrinsic charges and spin populations come from the DFT code's own form of intrinsic atomic orbitals, and bond orders are Wiberg–Mayer indices in similar orbitals.", "spin_orbit_coupling": "Its shift is that of self-consistent two-component PBE0, in a triple-zeta basis with spin–orbit core potentials on heavy atoms. A light degenerate radical has its first-order lowering instead, and a free F, Cl or Br atom has its hydride's shift plus that lowering (an atom's from the DFT code's built-in PBE atom)."}, "check_against_measurements": "This reaction counts as unchecked, as the check had too few cases like it. On 36 measured main-group bond enthalpies (nearly all to H, halogens or alkyls, and none of them to Ga or In), ωB97M-V is off by a mean of 10 kJ/mol (3.1%), and passes the marks that were set beforehand.", "check_of_the_search": "Of 139 random reactions that were searched again, with 2.5 times the effort and other random starts, 0 of 263 species and 2 of 32 saddles came out over 4 kJ/mol lower. The largest fall in a barrier was 41 kJ/mol (13%). The reaction enthalpies moved by a mean of 0.1 kJ/mol (0.04%). That leaves out 1 whose repeat hadn't ended.", "products_less_reactants": {"enthalpy_at_298_K_kJ_per_mol": {"ωB97M-V": 265.5, "PBE0-D3(BJ)": 259.1, "r²SCAN-D4": 250.1, "ωB97M(2)": 273.4, "CCSD(T)": 270.2}, "agreement": "The 5 values agree on its sign. They span 23 kJ/mol, or 9% of ωB97M-V's.", "its_parts_kJ_per_mol": {"ωB97M-V electronic energy": 277.5, "spin–orbit shift": -2.2, "PBE0-D3(BJ) zero-point energy": -10.6, "heating to 298 K": 0.9}, "PBE0-D3(BJ)_entropy_at_298_K_J_per_mol_K": 163, "ωB97M-V_Gibbs_energy_at_1_bar_kJ_per_mol": {"298 K": 217, "500 K": 182, "700 K": 148}, "D3(BJ)_dispersion's_part_of_PBE0's_value_kJ_per_mol": 13.1}, "the_broken_bond_in_PBE0-D3(BJ)": {"ligand": "SMe", "distances_Å": {"Sn–S": 2.358}, "bond_order": 0.94, "relaxed_force_constant_N_per_m": 213, "ligand's_intrinsic_charge_e": -0.14, "ligand's_Bader_charge_e": -0.29, "electronic_energy_to_part_the_unrelaxed_fragments_kJ_per_mol": 273, "their_relaxation_afterwards_kJ_per_mol": {"the rest": -2, "the ligand": -1}}, "ceilings_on_the_rate": {"method": "A rough ceiling, as no path was searched: the equilibrium constant, times the rate at which the two products would rejoin if every collision of hard spheres 5 Å across did so, and at most kT/h. A barrier to rejoining, a change of spin or the need to line up makes the real rate lower, perhaps by powers of ten. It's the forward rate alone, in the high-pressure limit, so a small molecule at a reactor's pressure can be far slower, and a surface far faster. The rates aren't checked against measurements, and an error of 10 kJ/mol changes one 8-fold at 300 °C. The methods share their entropies, whose error can be tenfold too, and isn't in the spread.", "200 °C": {"log10_of_the_rate_per_s": {"ωB97M-V": -10.8, "PBE0-D3(BJ)": -10.1, "r²SCAN-D4": -9.1, "ωB97M(2)": -11.7, "CCSD(T)": -11.4}, "spread_across_methods_in_powers_of_ten": 2.6, "in_ωB97M-V": {"set_by": "the products' parting", "ΔH_kJ_per_mol": 264, "log10_of_the_prefactor_of_exp(−ΔH/RT)_per_s": 18.3}}, "300 °C": {"log10_of_the_rate_per_s": {"ωB97M-V": -5.7, "PBE0-D3(BJ)": -5.1, "r²SCAN-D4": -4.3, "ωB97M(2)": -6.4, "CCSD(T)": -6.1}, "spread_across_methods_in_powers_of_ten": 2.1, "in_ωB97M-V": {"set_by": "the products' parting", "ΔH_kJ_per_mol": 263, "log10_of_the_prefactor_of_exp(−ΔH/RT)_per_s": 18.3}}, "400 °C": {"log10_of_the_rate_per_s": {"ωB97M-V": -2.1, "PBE0-D3(BJ)": -1.6, "r²SCAN-D4": -0.9, "ωB97M(2)": -2.7, "CCSD(T)": -2.5}, "spread_across_methods_in_powers_of_ten": 1.8, "in_ωB97M-V": {"set_by": "the products' parting", "ΔH_kJ_per_mol": 262, "log10_of_the_prefactor_of_exp(−ΔH/RT)_per_s": 18.2}}}, "species": [{"species": "SnCl3(SMe)", "name": "trichloro(methanethiolato)tin", "formula": "CH3Cl3SSn", "spin": "singlet", "starts_relaxed": {"by the learned potential": 16, "by DFT, until clearly higher": 2}, "in_PBE0-D3(BJ)": {"bonds_to_the_centre": [{"ligand": "Cl", "count": 1, "distances_Å": {"Sn–Cl": 2.298}, "bond_order": 0.85, "relaxed_force_constant_N_per_m": 243, "ligand's_intrinsic_charge_e": -0.34}, {"ligand": "Cl", "count": 2, "distances_Å": {"Sn–Cl": 2.311}, "bond_order": 0.81, "relaxed_force_constant_N_per_m": 228, "ligand's_intrinsic_charge_e": -0.36}, {"ligand": "SMe", "count": 1, "distances_Å": {"Sn–S": 2.358}, "bond_order": 0.94, "relaxed_force_constant_N_per_m": 213, "ligand's_intrinsic_charge_e": -0.14}], "angles_degrees": {"Cl–Sn–Cl": [105, 109], "Cl–Sn–S": [111, 112]}, "centre's_charge_e": {"intrinsic": 1.2, "Bader": 1.93}, "dipole_moment_D": 2.73, "highest_filled_level_eV": -7.85, "orbital_gap_eV": 5.16, "zero_point_energy_kJ_per_mol": 112.3, "entropy_at_298_K_J_per_mol_K": 429, "strongest_harmonic_infrared_bands_[cm⁻¹,km/mol]": [[123, 12], [382, 65], [395, 119], [981, 14], [1476, 12]], "atoms_Å": "Sn 0.000 0.000 0.000; Cl -0.925 -0.564 -2.027; Cl 2.299 0.075 -0.225; Cl -0.629 2.160 0.525; C 0.289 -0.796 3.059; S -0.647 -1.526 1.678; H 1.360 -0.815 2.864; H 0.074 -1.429 3.919; H -0.046 0.217 3.272"}}, {"species": "SnCl3", "name": "tin trichloride", "formula": "Cl3Sn", "spin": "doublet", "⟨S²⟩_in_ωB97M-V": 0.755, "starts_relaxed": {"by the learned potential": 16, "by DFT, until clearly higher": 3}, "in_PBE0-D3(BJ)": {"bonds_to_the_centre": [{"ligand": "Cl", "count": 3, "distances_Å": {"Sn–Cl": 2.331}, "bond_order": 0.89, "relaxed_force_constant_N_per_m": 207, "ligand's_intrinsic_charge_e": -0.33}], "angles_degrees": {"Cl–Sn–Cl": [108]}, "centre's_charge_e": {"intrinsic": 1.0, "Bader": 1.58}, "centre's_intrinsic_spin_population": 0.59, "dipole_moment_D": 1.97, "highest_filled_level_eV": -7.72, "orbital_gap_eV": 2.65, "zero_point_energy_kJ_per_mol": 8.3, "entropy_at_298_K_J_per_mol_K": 348, "strongest_harmonic_infrared_bands_[cm⁻¹,km/mol]": [[118, 6], [345, 10], [366, 146]], "atoms_Å": "Sn 0.000 0.000 0.000; Cl -1.473 1.237 1.317; Cl 0.089 1.012 -2.099; Cl 2.119 0.175 0.958"}}, {"species": "SMe", "name": "methanethiyl radical", "formula": "CH3S", "smiles": "C[S]", "spin": "doublet", "⟨S²⟩_in_ωB97M-V": 0.753}], "run_times": ["search over shapes, conformers and spins, with the learned potential OrbMol-v2, 3 runs (4 to 9 atoms): 11 to 32 s each on 4 vCPUs (AMD EPYC, Intel Xeon).", "PBE0-D3(BJ) relaxations and vibrations, in the DFT code, 3 runs (4 to 9 atoms): 32 to 277 s each on 4 vCPUs (AMD EPYC).", "single points in four functionals, with PBE0's charges and bond orders, in the DFT code, 3 runs (4 to 9 atoms): 24 to 114 s each on 4 vCPUs (AMD EPYC).", "PBE0 single points without and with spin–orbit coupling, in the DFT code, 3 runs (4 to 9 atoms): 11 to 43 s each on 4 vCPUs (AMD EPYC).", "CCSD(T) in a triple-zeta basis, and MP2 in a quadruple-zeta one, in the DFT code (9 atoms): 97 s on 16 vCPUs (Intel Xeon).", "CCSD(T) in a triple-zeta basis, and MP2 in a quadruple-zeta one, in the DFT code (4 atoms): 57 s on 8 vCPUs (AMD EPYC).", "CCSD(T) in a triple-zeta basis, and MP2 in a quadruple-zeta one, in the DFT code (5 atoms): 15 s on 4 vCPUs (AMD EPYC).", "PBE0-D3(BJ) single points of the two unrelaxed fragments, in the DFT code (4 atoms): 11 s on 4 vCPUs (AMD EPYC)."]}